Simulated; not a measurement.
{"formula": "Y3Co2Zn4", "space_group": "C2/m", "property": "altermagnetism and spin splitting", "method": {"name": "r²SCAN", "program": "dft", "known_error": "Its classing of a given order agreed with a second analysis for all 137 antiferromagnets in our tests, so it is as sure as the calculated order and structure."}, "notes": ["The remaining notes are on the crystal's structure and ground state.", "r²SCAN puts the magnetic metals Cr, Fe and Co too low in energy beside many of their compounds, so one that has been made can seem unstable, most of all where that element is among its competing phases.", "r²SCAN can give a metal moments that are too large, or that the real one lacks, and can choose the wrong order."], "values": {"is_altermagnet": false, "largest_spin_moment_within_a_sphere_μB": 1.61}, "structure": {"cell": {"a": 10.603, "b": 4.167, "c": 8.398, "beta": 110.76}, "sites": [["Y", "2a", 0, 0, 0], ["Y", "4i", 0.3235, 0, 0.3421], ["Co", "4i", 0.3931, 0, 0.7283], ["Zn", "4i", 0.0495, 0, 0.3832], ["Zn", "4i", 0.2838, 0, 0.9454]], "relaxed_in": "r²SCAN", "starting_structure": "a calculated one from the Alexandria database"}, "ground_state": {"method": "r²SCAN", "program": "dft", "energy_above_hull_meV_per_atom": 116, "magnetic_order": "antiferromagnetic"}, "notes_on_the_results": {"notes": ["In the calculated order, spins are parallel out to 4.17 Å, and opposed in all of the Co–Co pairs at 4.32 Å and in all at 4.47 Å. The real crystal's pattern can be another.", "It isn't an altermagnet, since an inversion takes one spin's atoms to the other's, which makes the two spins' bands the same at every k-point. None of the orders that were searched is one."]}}